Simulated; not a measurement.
{"formula": "Cs4NpO5", "space_group": "I4/m", "property": "magnetic ground state among collinear orders", "method": {"name": "r²SCAN+rVV10", "program": "dft", "known_error": "On compounds of Ce, Yb and the actinides in our tests, it told rightly whether a magnet has a net moment or is an antiferromagnet in 29 of 41, and gave moments to 30 of 43 that have no magnetic order."}, "notes": ["The moments are spins alone, and a site's is that within a sphere whose radius is about 0.4 of its atom's shortest bond.", "A label such as O2 counts that element's sites, in the structure's order.", "The values with spin–orbit coupling rest on a further run, with no atom moved and the spins started along c. All the others leave it out. A small change in an actinide's spin doesn't show that the coupling matters little.", "A partly filled 5f shell has several states in r²SCAN, and a calculation can end in one that is up to 0.1 eV per atom above the lowest, with another gap and another ranking of the magnetic orders.", "The moments on neptunium are the spins alone, without the orbital moment, which opposes the spin and is usually as large or larger. The real moments on neptunium, and their order, may be quite different, or they may vanish.", "r²SCAN puts the filled 5f levels of neptunium too high and the empty ones too low, so the real gap may be much wider than r²SCAN's, as it was by 1.5 to 2 eV in our tests of three dioxides.", "With spin–orbit coupling a gap in r²SCAN+rVV10 is usually too narrow, so it needn't be nearer the real one than the gap without."], "caution": "Some of these results are doubtful; see the notes after them.", "structure": {"cell": {"a": 10.504, "c": 4.438}, "sites": [["Cs", "8h", 0.2289, 0.4181, 0], ["Np", "2a", 0, 0, 0], ["O", "2b", 0, 0, 0.5], ["O", "8h", 0.0921, 0.1684, 0]], "relaxed_in": "r²SCAN+rVV10", "starting_structure": "a guess, made by putting other elements into another crystal's structure, and relaxing or resizing it with learned potentials"}, "values": {"magnetic_order": "antiferromagnetic", "kind_of_order_is_decided_in_this_method": true, "net_moment_μB_per_formula_unit": 0.0, "site_moments_μB": {"Np": [1.0, -1.0], "O2": [0.05, -0.05]}, "with_spin_orbit": {"sizes_of_spin_moments_μB": {"Np": 0.92}}, "without_it_on_the_same_k_points": {"sizes_of_spin_moments_μB": {"Np": 1.0}}, "list_of_orders": [{"order": "the ground state's order (spins opposed in all of the Np–Np pairs at 4.44 Å and half at 7.75 Å)", "energy_meV_per_magnetic_atom": -4.3}, {"order": "parallel spins", "energy_meV_per_magnetic_atom": 0}, {"order": "spins opposed in none of the Np–Np pairs at 4.44 Å and half at 7.75 Å", "energy_meV_per_magnetic_atom": 0.0}, {"order": "spins opposed in none of the Np–Np pairs at 4.44 Å and all at 7.75 Å", "energy_meV_per_magnetic_atom": 0.1}]}, "ground_state": {"method": "r²SCAN+rVV10", "program": "dft", "energy_above_hull_meV_per_atom": 0}, "notes_on_the_results": {"notes": ["By their coarse meshes of k-points, the list's energies can be several meV off.", "Only estimates put some other structures of this formula higher, so one may still be lower. They rest partly on a stored DFT result in the DFT code's r²SCAN, shifted by a fit to the scale of the DFT code's r²SCAN+rVV10, and partly on a structure that a learned potential relaxed, and DFT didn't.", "Spins are opposed in all of the Np–Np pairs at 4.44 Å. The spins form alternating (101) layers, 4.1 Å apart. The pairs that O bridges at over 140° are Np–O–Np at 4.44 Å (180°), all opposed.", "This is the lowest state found from five collinear starts. The list's distances and energies, per Np, are from rougher runs with fewer k-points, on the structure relaxed from parallel spins. With the full k-points, and relaxed only where that promised a gain, this state lies 4.3 meV per Np below parallel spins. Relaxing this order promised next to no gain, so its structure is the one to which the parallel start relaxed. The list leaves out the state without moments, which lies at +644."]}}